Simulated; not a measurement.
{"formula": "La3Mg3Pd2Pt", "space_group": "P-62m", "property": "optical response and colour of a metal", "method": {"name": "r²SCAN", "program": "dft", "known_error": "In our tests on 21 metals, its reflectance near 633 nm missed the measured one by 4 percentage points in the median, but by 19 to 28 in copper, TiN and AuAl₂, and in an earlier test by 38 in VN."}, "notes": ["The spectrum is that of independent particles, without local fields or spin–orbit coupling. The free electrons' damping isn't calculated, but taken as 0.1 eV. The transitions between bands are smeared by 0.1 eV, and their lifetimes, which would smooth peaks and dips, are left out.", "A reflectance is a flat surface's at normal incidence, and the colour is that of its mirror reflection in daylight. They and ε are means over polarisations. The film is free-standing and has that mean ε, and the sunlight is AM1.5G. The sphere is far smaller than the wavelength, and a value for a range is a mean over photon energy. The dip is the lowest clear local minimum from 390 to 750 nm, and its place is only rough.", "r²SCAN misplaces the f levels of La, so the transitions from or to them are unreliable.", "The lowest plasmon is taken as the first energy at which ε₁ rises through zero with an ε₂ under 2, or under 5 if that zero is sharp. The strongest peak of energy loss can lie far higher. Over 8 eV ε₁ often grazes zero, so the plasmon can be many eV wide, and another zero could have counted. Its energy hasn't been tested against measurement."], "values": {"unscreened_plasma_energy_of_free_electrons_eV": 3.19, "least_unscreened_plasma_energy_over_polarisations_eV": 2.8, "polarisation_of_plasmon_and_onset": "along c", "lowest_plasmon_eV": 10.65, "interband_onset_eV": null, "reflectance_percent": {"450 nm": 41, "550 nm": 58, "633 nm": 64, "650 nm": 65}, "permittivity_at_633_nm": {"ε1": -9.2, "ε2": 14}, "dip_in_reflectance": {"wavelength_nm": 390, "reflectance_percent": 40}, "interband_ε2": {"0.5 eV": 85, "0.75 eV": 50, "1 eV": 37, "1.25 eV": 23, "1.5 eV": 24, "2 eV": 13, "3 eV": 9.0, "5 eV": 5.5}, "plasmonic_quality_−ε1/ε2_at_633_nm": 0.66, "colour_CIELAB": {"L*": 80, "a*": 0, "b*": 15, "C*": 15}, "sunlight_absorbed_by_an_opaque_piece_percent": 39, "daylight_through_a_10_nm_film_percent": 37, "width_of_hyperbolic_range_eV": 0.0, "absorption_of_a_small_sphere_in_water_um2_per_um3": {"400 to 700 nm": 25, "700 to 1350 nm": 5.4}, "mean_interband_ε2_from_800_to_2500_nm": 39}, "structure": {"cell": {"a": 7.699, "c": 4.187}, "sites": [["La", "3f", 0.4139, 0, 0], ["Mg", "3g", 0.7683, 0, 0.5], ["Pd", "2d", "1/3", "2/3", 0.5], ["Pt", "1a", 0, 0, 0]], "relaxed_in": "r²SCAN", "starting_structure": "a calculated one from the Open Quantum Materials Database"}, "ground_state": {"method": "r²SCAN", "program": "dft", "energy_above_hull_meV_per_atom": 9, "magnetic_order": "none"}, "notes_on_the_results": {"notes": ["The free electrons' plasma energy is 3.19 eV (2.8 across c and 3.9 along c). The plasmon is given for light polarised along c, where the crystal conducts best. That polarisation's ε₁ first rises through zero at 3.15 eV, but with an ε₂ of 9.4 that is too damped to count as a plasmon. The lowest zero that is sharp, or has little loss, is the plasmon at 10.65 eV.", "Up to 8 eV, the mean ε₂ of the transitions between bands has a local peak of 10 at 3.4 eV. For light polarised along c, the ε₂ of the transitions between bands is already over 1 at 0.3 eV, the lowest energy that is looked at, so no onset is given. A clear window, in which it stays under 1 just above the plasmon, is looked for only where the plasmon lies under 5 eV.", "At 633 nm, depending on the polarisation, it reflects 67% across c and 58% along c, a contrast of 9 points.", "The absorption of a small sphere of it in water has no strong, clear peak between 0.5 and 5 eV, but rises to 88 μm² per μm³ by 5 eV. The sphere's plasmon needs ε₁ near −3.5 and a small ε₂."]}, "run_times": {"this_property": ["r²SCAN single point with independent-particle optics (9 atoms, 396 k-points, 173 bands, k·p interpolation between the k-points): 2.3 min on 4 vCPUs (AMD EPYC)."]}}